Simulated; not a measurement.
{"formula": "Cu6Zn3Sn3Se4S8", "space_group": "Cm", "property": "band gap", "method": {"name": "HSE06, without phonons or spin–orbit coupling, but for the values that name the coupling", "program": "dft", "known_error": "In our tests on 80 compounds of Cu or Ag, HSE06 missed the measured gap by 0.35 eV on average, and was usually too narrow."}, "notes": ["The change that spin–orbit coupling makes to the gap is from HSE06 made self-consistent with it."], "caution": "The crystal's structure or ground state is in some doubt; see the notes after the results.", "values": {"band_gap_eV": 0.93, "gap_type": "direct", "valence_top_at": "Γ", "conduction_bottom_at": "Γ", "least_direct_gap_eV": 0.93, "band_gap_with_spin_orbit_eV": 0.92, "least_direct_gap_with_spin_orbit_eV": 0.92}, "structure": {"cell": {"a": 7.799, "b": 7.742, "c": 17.033, "beta": 103.3}, "sites": [["Cu", "4b", 0, 0.2345, 0], ["Cu", "4b", 0.1628, 0.2498, 0.3289], ["Cu", "4b", 0.3354, 0.2361, 0.6698], ["Zn", "2a", 0.1785, 0, 0.8422], ["Zn", "2a", 0.507, 0, 0.5133], ["Zn", "2a", 0.8412, 0, 0.1723], ["Sn", "2a", 0.0023, 0, 0.5086], ["Sn", "2a", 0.3323, 0, 0.1702], ["Sn", "2a", 0.6662, 0, 0.8401], ["Se", "2a", 0.2189, 0, 0.4168], ["Se", "2a", 0.5495, 0, 0.0791], ["Se", "2a", 0.695, 0, 0.4161], ["Se", "2a", 0.8852, 0, 0.7499], ["S", "2a", 0.0335, 0, 0.084], ["S", "2a", 0.3686, 0, 0.7529], ["S", "4b", 0.0493, 0.2551, 0.5973], ["S", "4b", 0.2141, 0.2437, 0.9275], ["S", "4b", 0.3772, 0.2565, 0.2578]], "relaxed_in": "r²SCAN", "starting_structure": "a calculated one from the Materials Project"}, "ground_state": {"method": "r²SCAN", "program": "dft", "energy_above_hull_meV_per_atom": 18, "band_gap_eV": 0.19, "band_gap_with_spin_orbit_eV": 0.19, "magnetic_order": "none"}, "notes_on_the_results": {"notes": ["The coupling changes the ground state's gap, and its direct gaps on average, by so little that the bands are taken not to be inverted by it.", "The remaining notes are on the crystal's structure and ground state.", "The ground state's band edges weren't searched for again with spin–orbit coupling, so its gap with that may be too wide."]}, "run_times": {"this_property": ["HSE06 single point with band energies, 2 runs (24 atoms, 48 k-points): 1.9 min (bands at 2 k-points) and 2.1 min (bands at 5 k-points) on 32 vCPUs (AMD EPYC).", "HSE06 single point with band energies, 4 runs (24 atoms): from 50 s (9 k-points, bands at 3 k-points) to 99 s (18 k-points, bands at 5 k-points) on 16 vCPUs (AMD EPYC), summing to 5.0 min.", "HSE06 single point (24 atoms, 48 k-points): 5.1 min on 32 vCPUs (AMD EPYC).", "HSE06 single point, 2 runs (24 atoms): 82 s (9 k-points) and 4.1 min (18 k-points) on 16 vCPUs (AMD EPYC).", "HSE06+SOC single point (24 atoms, 18 k-points): 3.5 min on 32 vCPUs (AMD EPYC).", "HSE06+SOC single point with band energies (24 atoms, 18 k-points, bands at 5 k-points): 20 min on 16 vCPUs (AMD EPYC).", "Together these used 15 vCPU-hours."]}}